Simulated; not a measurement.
{"material": "amorphous Zr₀.₇La₀.₃O₁.₈₅ on GaN", "family": "amorphous insulators on GaN and silicon carbide", "design": {"channel": "GaN", "host": "Zr", "guest": "La", "share": 0.3, "nitrogen": 0}, "what": "one periodic stack of amorphous Zr₀.₇La₀.₃O₁.₈₅ and GaN(0001), with two interfaces", "formula": "Ga120La10Zr24H18N120O72", "method": "Quenched from the melt with the learned potential PET-MAD, and partly relaxed in r²SCAN with the channel's inner planes held. The barriers use this stack's line-up, HSE06 edges for the channel, and dielectric-dependent PBE0 edges for the vibrating glass. The channel is two mirrored halves, whose backs are capped with hydrogen and face each other across a gap.", "check_against_measurements": {"summary": "Barriers for holes were compared with 18 photoemission values from three groups, mostly of simple oxides on GaN. A change of insulator within one group's values was 0.63 eV off, against 1.03 eV for predicting no change, but among the metal oxides alone it was hardly better than predicting no change. Barriers for electrons failed the same check (1.6 eV off, no better than no change), and oxynitrides, the interface's own dipole and the other properties are unchecked.", "properties": {"barrier for holes": {"bar": "missed, with an error in a change of 0.63 eV, where 0.5 was allowed and predicting no change gives 1.03", "least_change_taken_as_resolved": "0.65 eV"}}, "failed": {"barrier for electrons": "an error in a change of 1.63 eV, against a bar of 0.50 and 1.60 for predicting no change"}}, "known_limit": "Against 12 measured cases on GaN and SiC, ten of this method's conduction edges were within about 0.8 eV, as often high as low. MgO's was about 3 eV too low, and that of an oxide of Al and Ti 1.5 eV too high. So a change in the barrier for electrons between insulators was no better than predicting none.", "caveats": ["By our own rule, a cell is partly crystallised if its cations' strongest Bragg peak is over half a perfect crystal's. Glassy ones have 0.15 to 0.4 of it, and some lie between.", "The hybrid's gaps of these glasses can miss those of real films by about 2 eV either way. Silica's is 9.9 eV against a measured 8.9 (Afanas'ev and Stesmans, 2000), and MgO's barriers on GaN are 2.3 eV for holes and 0.1 for electrons, against a measured 1.2 and 2.8 (Supardan and colleagues, 2019)."], "against_photoemission": "This very pair wasn't compared. In the check's ZrO₂ on GaN, the insulator's conduction edge over the channel's valence edge is 0.32 eV below one group's measured value, and the barrier for holes is 0.75 eV above one group's measured value. This design may miss by another amount.", "quench_ps": 13.8, "partly_crystallised": false, "strongest_bragg_peak_of_the_cations": 0.35, "barriers_ev": {"electrons": 1.641, "holes": 0.935}, "r2scan_gap_at_one_k_point_ev": 1.885, "largest_force_left_ev_angstrom": 0.07, "structure_from_learned_potential": {"lattice_angstrom": [[9.567, 5.524, 0.0], [-9.567, 5.524, 0.0], [0.0, 0.0, 44.814]], "sites_fractional": [["Ga", 0.0056, 0.4964, 0.6264], ["Ga", 0.1715, 0.8295, 0.6256], ["Ga", 0.0033, 0.9982, 0.618], ["Ga", 0.1767, 0.3306, 0.6295], ["Ga", 0.3362, 0.6635, 0.6264], ["Ga", 0.3427, 0.1626, 0.6238], ["Ga", 0.5048, 0.4995, 0.6284], ["Ga", 0.6726, 0.8331, 0.6255], ["Ga", 0.5031, 0.9947, 0.6252], ["Ga", 0.6688, 0.3313, 0.6182], ["Ga", 0.8407, 0.6631, 0.6283], ["Ga", 0.8367, 0.164, 0.626], ["N", 0.1689, 0.6632, 0.6114], ["N", 0.3369, 0.9941, 0.6105], ["N", 0.1738, 0.1644, 0.6119], ["N", 0.3378, 0.496, 0.6126], ["N", 0.5043, 0.8295, 0.6113], ["N", 0.5039, 0.335, 0.6104], ["N", 0.6735, 0.6642, 0.6133], ["N", 0.8382, 0.0007, 0.61], ["N", 0.6692, 0.1639, 0.6112], ["N", 0.8381, 0.4977, 0.6116], ["N", 0.0037, 0.8304, 0.6118], ["N", 0.0076, 0.3292, 0.6131], ["Ga", 0.1675, 0.6661, 0.5682], ["Ga", 0.3336, 0.9987, 0.5675], ["Ga", 0.1689, 0.1689, 0.5675], ["Ga", 0.3338, 0.4994, 0.569], ["Ga", 0.4999, 0.832, 0.5681], ["Ga", 0.4995, 0.3346, 0.567], ["Ga", 0.6673, 0.6657, 0.5691], ["Ga", 0.8322, 0.9999, 0.5667], ["Ga", 0.6667, 0.1647, 0.5671], ["Ga", 0.8358, 0.5016, 0.5675], ["Ga", 0.0004, 0.8311, 0.5674], ["Ga", 0.0018, 0.3331, 0.5691], ["N", 0.0, 0.5, 0.5539], ["N", 0.1667, 0.8333, 0.5539], ["N", 0.0, 0.0, 0.5539], ["N", 0.1667, 0.3333, 0.5539], ["N", 0.3333, 0.6667, 0.5539], ["N", 0.3333, 0.1667, 0.5539], ["N", 0.5, 0.5, 0.5539], ["N", 0.6667, 0.8333, 0.5539], ["N", 0.5, 0.0, 0.5539], ["N", 0.6667, 0.3333, 0.5539], ["N", 0.8333, 0.6667, 0.5539], ["N", 0.8333, 0.1667, 0.5539], ["Ga", 0.0, 0.5, 0.5102], ["Ga", 0.1667, 0.8333, 0.5102], ["Ga", 0.0, 0.0, 0.5102], ["Ga", 0.1667, 0.3333, 0.5102], ["Ga", 0.3333, 0.6667, 0.5102], ["Ga", 0.3333, 0.1667, 0.5102], ["Ga", 0.5, 0.5, 0.5102], ["Ga", 0.6667, 0.8333, 0.5102], ["Ga", 0.5, 0.0, 0.5102], ["Ga", 0.6667, 0.3333, 0.5102], ["Ga", 0.8333, 0.6667, 0.5102], ["Ga", 0.8333, 0.1667, 0.5102], ["N", 0.1667, 0.6667, 0.4959], ["N", 0.3333, 1.0, 0.4959], ["N", 0.1667, 0.1667, 0.4959], ["N", 0.3333, 0.5, 0.4959], ["N", 0.5, 0.8333, 0.4959], ["N", 0.5, 0.3333, 0.4959], ["N", 0.6667, 0.6667, 0.4959], ["N", 0.8333, 1.0, 0.4959], ["N", 0.6667, 0.1667, 0.4959], ["N", 0.8333, 0.5, 0.4959], ["N", 0.0, 0.8333, 0.4959], ["N", 1.0, 0.3333, 0.4959], ["Ga", 0.1667, 0.6667, 0.4522], ["Ga", 0.3333, 1.0, 0.4522], ["Ga", 0.1667, 0.1667, 0.4522], ["Ga", 0.3333, 0.5, 0.4522], ["Ga", 0.5, 0.8333, 0.4522], ["Ga", 0.5, 0.3333, 0.4522], ["Ga", 0.6667, 0.6667, 0.4522], ["Ga", 0.8333, 1.0, 0.4522], ["Ga", 0.6667, 0.1667, 0.4522], ["Ga", 0.8333, 0.5, 0.4522], ["Ga", 0.0, 0.8333, 0.4522], ["Ga", 1.0, 0.3333, 0.4522], ["N", 0.0, 0.5, 0.4379], ["N", 0.1667, 0.8333, 0.4379], ["N", 0.0, 0.0, 0.4379], ["N", 0.1667, 0.3333, 0.4379], ["N", 0.3333, 0.6667, 0.4379], ["N", 0.3333, 0.1667, 0.4379], ["N", 0.5, 0.5, 0.4379], ["N", 0.6667, 0.8333, 0.4379], ["N", 0.5, 0.0, 0.4379], ["N", 0.6667, 0.3333, 0.4379], ["N", 0.8333, 0.6667, 0.4379], ["N", 0.8333, 0.1667, 0.4379], ["Ga", 0.0, 0.5, 0.3943], ["Ga", 0.1667, 0.8333, 0.3943], ["Ga", 0.0, 0.0, 0.3943], ["Ga", 0.1667, 0.3333, 0.3943], ["Ga", 0.3333, 0.6667, 0.3943], ["Ga", 0.3333, 0.1667, 0.3943], ["Ga", 0.5, 0.5, 0.3943], ["Ga", 0.6667, 0.8333, 0.3943], ["Ga", 0.5, 0.0, 0.3943], ["Ga", 0.6667, 0.3333, 0.3943], ["Ga", 0.8333, 0.6667, 0.3943], ["Ga", 0.8333, 0.1667, 0.3943], ["N", 0.1667, 0.6667, 0.38], ["N", 0.3333, 1.0, 0.38], ["N", 0.1667, 0.1667, 0.38], ["N", 0.3333, 0.5, 0.38], ["N", 0.5, 0.8333, 0.38], ["N", 0.5, 0.3333, 0.38], ["N", 0.6667, 0.6667, 0.38], ["N", 0.8333, 1.0, 0.38], ["N", 0.6667, 0.1667, 0.38], ["N", 0.8333, 0.5, 0.38], ["N", 0.0, 0.8333, 0.38], ["N", 1.0, 0.3333, 0.38], ["H", 0.3333, 1.0, 0.3572], ["H", 0.1667, 0.1667, 0.3572], ["H", 0.3333, 0.5, 0.3572], ["H", 0.5, 0.8333, 0.3572], ["H", 0.6667, 0.6667, 0.3572], ["H", 0.6667, 0.1667, 0.3572], ["H", 0.8333, 0.5, 0.3572], ["H", 0.0, 0.8333, 0.3572], ["H", 1.0, 0.3333, 0.3572], ["Ga", 0.002, 0.5053, 0.9964], ["Ga", 0.1653, 0.8334, 0.0009], ["Ga", 0.9929, 0.9958, 0.0034], ["Ga", 0.1572, 0.3251, 0.9996], ["Ga", 0.3311, 0.6639, 0.9999], ["Ga", 0.3275, 0.166, 0.0004], ["Ga", 0.4982, 0.5006, 0.0009], ["Ga", 0.6607, 0.8327, 0.0004], ["Ga", 0.4956, 0.0036, 0.0012], ["Ga", 0.6627, 0.335, 0.9976], ["Ga", 0.8292, 0.6657, 0.0009], ["Ga", 0.828, 0.1648, 0.999], ["N", 0.165, 0.6661, 0.014], ["N", 0.3287, 0.0003, 0.0149], ["N", 0.1613, 0.1634, 0.0152], ["N", 0.3268, 0.494, 0.0136], ["N", 0.4936, 0.8336, 0.0146], ["N", 0.4978, 0.3331, 0.0141], ["N", 0.6644, 0.6682, 0.0148], ["N", 0.8268, 0.0003, 0.015], ["N", 0.6658, 0.1707, 0.0137], ["N", 0.8319, 0.4988, 0.0126], ["N", 0.997, 0.8296, 0.0151], ["N", 0.9945, 0.3342, 0.0126], ["Ga", 0.1662, 0.6659, 0.0576], ["Ga", 0.3328, 0.0, 0.0582], ["Ga", 0.1668, 0.1669, 0.0584], ["Ga", 0.3324, 0.499, 0.0576], ["Ga", 0.4988, 0.8332, 0.0579], ["Ga", 0.5006, 0.3333, 0.0577], ["Ga", 0.6667, 0.6672, 0.0582], ["Ga", 0.8319, 0.0003, 0.0583], ["Ga", 0.6673, 0.1679, 0.0575], ["Ga", 0.8335, 0.4992, 0.0569], ["Ga", 0.9999, 0.8324, 0.0585], ["Ga", 0.9992, 0.3338, 0.0569], ["N", 0.0, 0.5, 0.0722], ["N", 0.1667, 0.8333, 0.0722], ["N", 0.0, 0.0, 0.0722], ["N", 0.1667, 0.3333, 0.0722], ["N", 0.3333, 0.6667, 0.0722], ["N", 0.3333, 0.1667, 0.0722], ["N", 0.5, 0.5, 0.0722], ["N", 0.6667, 0.8333, 0.0722], ["N", 0.5, 0.0, 0.0722], ["N", 0.6667, 0.3333, 0.0722], ["N", 0.8333, 0.6667, 0.0722], ["N", 0.8333, 0.1667, 0.0722], ["Ga", 0.0, 0.5, 0.1159], ["Ga", 0.1667, 0.8333, 0.1159], ["Ga", 0.0, 0.0, 0.1159], ["Ga", 0.1667, 0.3333, 0.1159], ["Ga", 0.3333, 0.6667, 0.1159], ["Ga", 0.3333, 0.1667, 0.1159], ["Ga", 0.5, 0.5, 0.1159], ["Ga", 0.6667, 0.8333, 0.1159], ["Ga", 0.5, 0.0, 0.1159], ["Ga", 0.6667, 0.3333, 0.1159], ["Ga", 0.8333, 0.6667, 0.1159], ["Ga", 0.8333, 0.1667, 0.1159], ["N", 0.1667, 0.6667, 0.1302], ["N", 0.3333, 1.0, 0.1302], ["N", 0.1667, 0.1667, 0.1302], ["N", 0.3333, 0.5, 0.1302], ["N", 0.5, 0.8333, 0.1302], ["N", 0.5, 0.3333, 0.1302], ["N", 0.6667, 0.6667, 0.1302], ["N", 0.8333, 1.0, 0.1302], ["N", 0.6667, 0.1667, 0.1302], ["N", 0.8333, 0.5, 0.1302], ["N", 0.0, 0.8333, 0.1302], ["N", 1.0, 0.3333, 0.1302], ["Ga", 0.1667, 0.6667, 0.1739], ["Ga", 0.3333, 1.0, 0.1739], ["Ga", 0.1667, 0.1667, 0.1739], ["Ga", 0.3333, 0.5, 0.1739], ["Ga", 0.5, 0.8333, 0.1739], ["Ga", 0.5, 0.3333, 0.1739], ["Ga", 0.6667, 0.6667, 0.1739], ["Ga", 0.8333, 1.0, 0.1739], ["Ga", 0.6667, 0.1667, 0.1739], ["Ga", 0.8333, 0.5, 0.1739], ["Ga", 0.0, 0.8333, 0.1739], ["Ga", 1.0, 0.3333, 0.1739], ["N", 0.0, 0.5, 0.1881], ["N", 0.1667, 0.8333, 0.1881], ["N", 0.0, 0.0, 0.1881], ["N", 0.1667, 0.3333, 0.1881], ["N", 0.3333, 0.6667, 0.1881], ["N", 0.3333, 0.1667, 0.1881], ["N", 0.5, 0.5, 0.1881], ["N", 0.6667, 0.8333, 0.1881], ["N", 0.5, 0.0, 0.1881], ["N", 0.6667, 0.3333, 0.1881], ["N", 0.8333, 0.6667, 0.1881], ["N", 0.8333, 0.1667, 0.1881], ["Ga", 0.0, 0.5, 0.2318], ["Ga", 0.1667, 0.8333, 0.2318], ["Ga", 0.0, 0.0, 0.2318], ["Ga", 0.1667, 0.3333, 0.2318], ["Ga", 0.3333, 0.6667, 0.2318], ["Ga", 0.3333, 0.1667, 0.2318], ["Ga", 0.5, 0.5, 0.2318], ["Ga", 0.6667, 0.8333, 0.2318], ["Ga", 0.5, 0.0, 0.2318], ["Ga", 0.6667, 0.3333, 0.2318], ["Ga", 0.8333, 0.6667, 0.2318], ["Ga", 0.8333, 0.1667, 0.2318], ["N", 0.1667, 0.6667, 0.2461], ["N", 0.3333, 1.0, 0.2461], ["N", 0.1667, 0.1667, 0.2461], ["N", 0.3333, 0.5, 0.2461], ["N", 0.5, 0.8333, 0.2461], ["N", 0.5, 0.3333, 0.2461], ["N", 0.6667, 0.6667, 0.2461], ["N", 0.8333, 1.0, 0.2461], ["N", 0.6667, 0.1667, 0.2461], ["N", 0.8333, 0.5, 0.2461], ["N", 0.0, 0.8333, 0.2461], ["N", 1.0, 0.3333, 0.2461], ["H", 0.3333, 1.0, 0.2689], ["H", 0.1667, 0.1667, 0.2689], ["H", 0.3333, 0.5, 0.2689], ["H", 0.5, 0.8333, 0.2689], ["H", 0.6667, 0.6667, 0.2689], ["H", 0.6667, 0.1667, 0.2689], ["H", 0.8333, 0.5, 0.2689], ["H", 0.0, 0.8333, 0.2689], ["H", 1.0, 0.3333, 0.2689], ["O", 0.0784, 0.744, 0.9035], ["O", 0.2708, 0.1872, 0.7753], ["O", 0.0015, 0.4926, 0.6669], ["O", 0.1842, 0.611, 0.8406], ["O", 0.191, 0.3032, 0.6699], ["O", 0.0621, 0.0147, 0.9127], ["O", 0.6328, 0.8387, 0.9605], ["O", 0.9523, 0.7476, 0.7242], ["O", 0.5593, 0.7868, 0.7115], ["Zr", 0.7187, 0.827, 0.8782], ["O", 0.3568, 0.0728, 0.8948], ["Zr", 0.1486, 0.2391, 0.8037], ["O", 0.2235, 0.8291, 0.7237], ["O", 0.026, 0.3004, 0.8274], ["O", 0.183, 0.8326, 0.6667], ["Zr", 0.8382, 0.0749, 0.7618], ["Zr", 0.1173, 0.4209, 0.8654], ["O", 0.3149, 0.4518, 0.8579], ["Zr", 0.977, 0.1207, 0.9327], ["O", 0.48, 0.0916, 0.775], ["O", 0.9659, 0.9693, 0.963], ["La", 0.7853, 0.3139, 0.8233], ["O", 0.0373, 0.2894, 0.7555], ["O", 0.5075, 0.9889, 0.6662], ["Zr", 0.6378, 0.2197, 0.7471], ["Zr", 0.3734, 0.3023, 0.694], ["O", 0.415, 0.857, 0.9118], ["Zr", 0.8556, 0.5874, 0.7584], ["O", 0.2141, 0.144, 0.8325], ["La", 0.8519, 0.3516, 0.9249], ["Zr", 0.1575, 0.5008, 0.7634], ["O", 0.8522, 0.9828, 0.723], ["La", 0.9936, 0.3073, 0.6989], ["O", 0.3586, 0.4404, 0.7229], ["O", 0.8839, 0.9293, 0.8493], ["Zr", 0.9034, 0.6044, 0.8734], ["O", 0.7442, 0.472, 0.9017], ["Zr", 0.0319, 0.6502, 0.6967], ["Zr", 0.9953, 0.8306, 0.9363], ["O", 0.3547, 0.7899, 0.7995], ["Zr", 0.6597, 0.5568, 0.9293], ["O", 0.0144, 0.7573, 0.8421], ["O", 0.2796, 0.4501, 0.7897], ["La", 0.3132, 0.4505, 0.9287], ["O", 0.391, 0.1666, 0.663], ["Zr", 0.6077, 0.9652, 0.9351], ["Zr", 0.4678, 0.1879, 0.9318], ["La", 0.7458, 0.7301, 0.7022], ["O", 0.8429, 0.7428, 0.8996], ["O", 0.0169, 0.5238, 0.9549], ["Zr", 0.3389, 0.9886, 0.6919], ["O", 0.92, 0.7648, 0.7846], ["O", 0.5678, 0.8779, 0.8615], ["O", 0.2032, 0.559, 0.9028], ["O", 0.4958, 0.006, 0.7227], ["O", 0.2446, 0.0919, 0.7098], ["O", 0.5569, 0.1585, 0.8403], ["Zr", 0.6614, 0.9874, 0.6939], ["O", 0.0435, 0.2717, 0.9002], ["O", 0.1501, 0.5329, 0.7172], ["O", 0.7627, 0.1605, 0.7236], ["O", 0.22, 0.9102, 0.7826], ["Zr", 0.8165, 0.834, 0.8095], ["Zr", 0.3657, 0.8771, 0.7586], ["O", 0.7095, 0.3931, 0.7744], ["Zr", 0.3735, 0.1168, 0.8102], ["O", 0.8263, 0.6712, 0.9586], ["O", 0.3332, 0.6541, 0.6665], ["O", 0.7115, 0.8671, 0.6648], ["O", 0.4788, 0.3277, 0.814], ["La", 0.5357, 0.4317, 0.8601], ["O", 0.7099, 0.8908, 0.7838], ["O", 0.1568, 0.828, 0.9588], ["O", 0.3459, 0.6821, 0.7498], ["La", 0.0929, 0.9694, 0.7494], ["O", 0.8937, 0.4887, 0.7238], ["La", 0.4827, 0.4212, 0.7669], ["O", 0.1276, 0.2849, 0.9586], ["O", 0.6488, 0.6885, 0.8353], ["O", 0.8181, 0.1484, 0.9558], ["O", 0.7526, 0.1789, 0.7807], ["O", 0.5065, 0.0404, 0.9603], ["Zr", 0.3683, 0.6186, 0.7071], ["O", 0.656, 0.3461, 0.9552], ["O", 0.3168, 0.644, 0.9588], ["O", 0.6223, 0.136, 0.9051], ["Zr", 0.1582, 0.7483, 0.8157], ["O", 0.0491, 0.5872, 0.7819], ["O", 0.8163, 0.1491, 0.6662], ["Zr", 0.4773, 0.0074, 0.873], ["O", 0.5744, 0.6327, 0.898], ["O", 0.5189, 0.2939, 0.7238], ["La", 0.4237, 0.6756, 0.8312], ["O", 0.474, 0.3605, 0.9111], ["O", 0.5074, 0.4791, 0.669], ["La", 0.1255, 0.9733, 0.8683], ["O", 0.7641, 0.5016, 0.8405], ["O", 0.8795, 0.6674, 0.668], ["O", 0.78, 0.9811, 0.9088], ["O", 0.9832, 0.0513, 0.7875], ["O", 0.5094, 0.5179, 0.9599], ["O", 0.3272, 0.1686, 0.9597], ["Zr", 0.2214, 0.7094, 0.9299], ["O", 0.9346, 0.4357, 0.8722], ["O", 0.3016, 0.9402, 0.8409], ["O", 0.6863, 0.6004, 0.7463]]}, "structure_after_r2scan": {"lattice_angstrom": [[9.567, 5.524, 0.0], [-9.567, 5.524, 0.0], [0.0, 0.0, 44.814]], "sites_fractional": [["Ga", 0.0055, 0.4995, 0.6269], ["Ga", 0.1721, 0.8323, 0.6261], ["Ga", 0.0034, 0.0001, 0.6188], ["Ga", 0.1763, 0.3328, 0.6299], ["Ga", 0.3362, 0.6657, 0.6268], ["Ga", 0.3432, 0.1651, 0.6244], ["Ga", 0.5053, 0.5019, 0.6284], ["Ga", 0.6726, 0.8358, 0.6262], ["Ga", 0.5031, 0.9966, 0.6258], ["Ga", 0.6685, 0.3328, 0.6191], ["Ga", 0.8405, 0.6657, 0.6288], ["Ga", 0.837, 0.1664, 0.6265], ["N", 0.1692, 0.6659, 0.6115], ["N", 0.3376, 0.9968, 0.6108], ["N", 0.174, 0.1663, 0.6122], ["N", 0.3378, 0.4982, 0.6127], ["N", 0.5045, 0.8317, 0.6115], ["N", 0.5043, 0.3369, 0.6105], ["N", 0.674, 0.6673, 0.6133], ["N", 0.8385, 0.003, 0.6103], ["N", 0.6694, 0.1657, 0.6113], ["N", 0.8375, 0.4997, 0.6119], ["N", 0.0041, 0.8325, 0.6118], ["N", 0.0076, 0.3322, 0.6133], ["Ga", 0.1675, 0.6665, 0.5685], ["Ga", 0.3337, 0.9989, 0.5679], ["Ga", 0.1689, 0.1691, 0.5679], ["Ga", 0.3338, 0.4998, 0.5693], ["Ga", 0.4999, 0.8323, 0.5684], ["Ga", 0.4997, 0.3349, 0.5672], ["Ga", 0.6673, 0.6663, 0.5694], ["Ga", 0.8323, 0.0002, 0.5671], ["Ga", 0.6666, 0.165, 0.5675], ["Ga", 0.8356, 0.5018, 0.5679], ["Ga", 0.0004, 0.8315, 0.5678], ["Ga", 0.0019, 0.3336, 0.5694], ["N", 0.0, 0.5, 0.5539], ["N", 0.1667, 0.8333, 0.5539], ["N", 0.0, 0.0, 0.5539], ["N", 0.1667, 0.3333, 0.5539], ["N", 0.3333, 0.6667, 0.5539], ["N", 0.3333, 0.1667, 0.5539], ["N", 0.5, 0.5, 0.5539], ["N", 0.6667, 0.8333, 0.5539], ["N", 0.5, 0.0, 0.5539], ["N", 0.6667, 0.3333, 0.5539], ["N", 0.8333, 0.6667, 0.5539], ["N", 0.8333, 0.1667, 0.5539], ["Ga", 0.0, 0.5, 0.5102], ["Ga", 0.1667, 0.8333, 0.5102], ["Ga", 0.0, 0.0, 0.5102], ["Ga", 0.1667, 0.3333, 0.5102], ["Ga", 0.3333, 0.6667, 0.5102], ["Ga", 0.3333, 0.1667, 0.5102], ["Ga", 0.5, 0.5, 0.5102], ["Ga", 0.6667, 0.8333, 0.5102], ["Ga", 0.5, 0.0, 0.5102], ["Ga", 0.6667, 0.3333, 0.5102], ["Ga", 0.8333, 0.6667, 0.5102], ["Ga", 0.8333, 0.1667, 0.5102], ["N", 0.1667, 0.6667, 0.4959], ["N", 0.3333, 1.0, 0.4959], ["N", 0.1667, 0.1667, 0.4959], ["N", 0.3333, 0.5, 0.4959], ["N", 0.5, 0.8333, 0.4959], ["N", 0.5, 0.3333, 0.4959], ["N", 0.6667, 0.6667, 0.4959], ["N", 0.8333, 1.0, 0.4959], ["N", 0.6667, 0.1667, 0.4959], ["N", 0.8333, 0.5, 0.4959], ["N", 0.0, 0.8333, 0.4959], ["N", 1.0, 0.3333, 0.4959], ["Ga", 0.1667, 0.6667, 0.4522], ["Ga", 0.3333, 1.0, 0.4522], ["Ga", 0.1667, 0.1667, 0.4522], ["Ga", 0.3333, 0.5, 0.4522], ["Ga", 0.5, 0.8333, 0.4522], ["Ga", 0.5, 0.3333, 0.4522], ["Ga", 0.6667, 0.6667, 0.4522], ["Ga", 0.8333, 1.0, 0.4522], ["Ga", 0.6667, 0.1667, 0.4522], ["Ga", 0.8333, 0.5, 0.4522], ["Ga", 0.0, 0.8333, 0.4522], ["Ga", 1.0, 0.3333, 0.4522], ["N", 0.0, 0.5, 0.4379], ["N", 0.1667, 0.8333, 0.4379], ["N", 0.0, 0.0, 0.4379], ["N", 0.1667, 0.3333, 0.4379], ["N", 0.3333, 0.6667, 0.4379], ["N", 0.3333, 0.1667, 0.4379], ["N", 0.5, 0.5, 0.4379], ["N", 0.6667, 0.8333, 0.4379], ["N", 0.5, 0.0, 0.4379], ["N", 0.6667, 0.3333, 0.4379], ["N", 0.8333, 0.6667, 0.4379], ["N", 0.8333, 0.1667, 0.4379], ["Ga", 0.0, 0.5, 0.3943], ["Ga", 0.1667, 0.8333, 0.3943], ["Ga", 0.0, 0.0, 0.3943], ["Ga", 0.1667, 0.3333, 0.3943], ["Ga", 0.3333, 0.6667, 0.3943], ["Ga", 0.3333, 0.1667, 0.3943], ["Ga", 0.5, 0.5, 0.3943], ["Ga", 0.6667, 0.8333, 0.3943], ["Ga", 0.5, 0.0, 0.3943], ["Ga", 0.6667, 0.3333, 0.3943], ["Ga", 0.8333, 0.6667, 0.3943], ["Ga", 0.8333, 0.1667, 0.3943], ["N", 0.1667, 0.6667, 0.38], ["N", 0.3333, 1.0, 0.38], ["N", 0.1667, 0.1667, 0.38], ["N", 0.3333, 0.5, 0.38], ["N", 0.5, 0.8333, 0.38], ["N", 0.5, 0.3333, 0.38], ["N", 0.6667, 0.6667, 0.38], ["N", 0.8333, 1.0, 0.38], ["N", 0.6667, 0.1667, 0.38], ["N", 0.8333, 0.5, 0.38], ["N", 0.0, 0.8333, 0.38], ["N", 1.0, 0.3333, 0.38], ["H", 0.3333, 1.0, 0.3572], ["H", 0.1667, 0.1667, 0.3572], ["H", 0.3333, 0.5, 0.3572], ["H", 0.5, 0.8333, 0.3572], ["H", 0.6667, 0.6667, 0.3572], ["H", 0.6667, 0.1667, 0.3572], ["H", 0.8333, 0.5, 0.3572], ["H", 0.0, 0.8333, 0.3572], ["H", 1.0, 0.3333, 0.3572], ["Ga", 0.0003, 0.5056, 0.9969], ["Ga", 0.1639, 0.8342, 0.0011], ["Ga", 0.9919, 0.9974, 0.0034], ["Ga", 0.1569, 0.3263, 0.9996], ["Ga", 0.3296, 0.6654, 0.9999], ["Ga", 0.3271, 0.1667, 0.0008], ["Ga", 0.4969, 0.5017, 0.0009], ["Ga", 0.6598, 0.8343, 0.0003], ["Ga", 0.4954, 0.0049, 0.0013], ["Ga", 0.6615, 0.336, 0.9979], ["Ga", 0.828, 0.6668, 0.0009], ["Ga", 0.8273, 0.1663, 0.999], ["N", 0.1637, 0.6672, 0.0143], ["N", 0.3281, 0.0008, 0.0151], ["N", 0.1606, 0.1645, 0.0153], ["N", 0.3259, 0.4956, 0.0138], ["N", 0.4926, 0.8346, 0.0147], ["N", 0.4969, 0.3344, 0.0143], ["N", 0.6634, 0.6695, 0.0148], ["N", 0.8258, 0.0015, 0.0152], ["N", 0.6653, 0.1719, 0.014], ["N", 0.8306, 0.5002, 0.013], ["N", 0.9957, 0.831, 0.0152], ["N", 0.9943, 0.335, 0.0129], ["Ga", 0.166, 0.6661, 0.0575], ["Ga", 0.3327, 0.0, 0.0582], ["Ga", 0.1666, 0.1671, 0.0583], ["Ga", 0.3321, 0.4992, 0.0575], ["Ga", 0.4987, 0.8334, 0.0579], ["Ga", 0.5004, 0.3336, 0.0576], ["Ga", 0.6665, 0.6674, 0.058], ["Ga", 0.8316, 0.0005, 0.0582], ["Ga", 0.6672, 0.1681, 0.0575], ["Ga", 0.8332, 0.4994, 0.0569], ["Ga", 0.9996, 0.8325, 0.0584], ["Ga", 0.999, 0.3339, 0.0569], ["N", 0.0, 0.5, 0.0722], ["N", 0.1667, 0.8333, 0.0722], ["N", 0.0, 0.0, 0.0722], ["N", 0.1667, 0.3333, 0.0722], ["N", 0.3333, 0.6667, 0.0722], ["N", 0.3333, 0.1667, 0.0722], ["N", 0.5, 0.5, 0.0722], ["N", 0.6667, 0.8333, 0.0722], ["N", 0.5, 0.0, 0.0722], ["N", 0.6667, 0.3333, 0.0722], ["N", 0.8333, 0.6667, 0.0722], ["N", 0.8333, 0.1667, 0.0722], ["Ga", 0.0, 0.5, 0.1159], ["Ga", 0.1667, 0.8333, 0.1159], ["Ga", 0.0, 0.0, 0.1159], ["Ga", 0.1667, 0.3333, 0.1159], ["Ga", 0.3333, 0.6667, 0.1159], ["Ga", 0.3333, 0.1667, 0.1159], ["Ga", 0.5, 0.5, 0.1159], ["Ga", 0.6667, 0.8333, 0.1159], ["Ga", 0.5, 0.0, 0.1159], ["Ga", 0.6667, 0.3333, 0.1159], ["Ga", 0.8333, 0.6667, 0.1159], ["Ga", 0.8333, 0.1667, 0.1159], ["N", 0.1667, 0.6667, 0.1302], ["N", 0.3333, 1.0, 0.1302], ["N", 0.1667, 0.1667, 0.1302], ["N", 0.3333, 0.5, 0.1302], ["N", 0.5, 0.8333, 0.1302], ["N", 0.5, 0.3333, 0.1302], ["N", 0.6667, 0.6667, 0.1302], ["N", 0.8333, 1.0, 0.1302], ["N", 0.6667, 0.1667, 0.1302], ["N", 0.8333, 0.5, 0.1302], ["N", 0.0, 0.8333, 0.1302], ["N", 1.0, 0.3333, 0.1302], ["Ga", 0.1667, 0.6667, 0.1739], ["Ga", 0.3333, 1.0, 0.1739], ["Ga", 0.1667, 0.1667, 0.1739], ["Ga", 0.3333, 0.5, 0.1739], ["Ga", 0.5, 0.8333, 0.1739], ["Ga", 0.5, 0.3333, 0.1739], ["Ga", 0.6667, 0.6667, 0.1739], ["Ga", 0.8333, 1.0, 0.1739], ["Ga", 0.6667, 0.1667, 0.1739], ["Ga", 0.8333, 0.5, 0.1739], ["Ga", 0.0, 0.8333, 0.1739], ["Ga", 1.0, 0.3333, 0.1739], ["N", 0.0, 0.5, 0.1881], ["N", 0.1667, 0.8333, 0.1881], ["N", 0.0, 0.0, 0.1881], ["N", 0.1667, 0.3333, 0.1881], ["N", 0.3333, 0.6667, 0.1881], ["N", 0.3333, 0.1667, 0.1881], ["N", 0.5, 0.5, 0.1881], ["N", 0.6667, 0.8333, 0.1881], ["N", 0.5, 0.0, 0.1881], ["N", 0.6667, 0.3333, 0.1881], ["N", 0.8333, 0.6667, 0.1881], ["N", 0.8333, 0.1667, 0.1881], ["Ga", 0.0, 0.5, 0.2318], ["Ga", 0.1667, 0.8333, 0.2318], ["Ga", 0.0, 0.0, 0.2318], ["Ga", 0.1667, 0.3333, 0.2318], ["Ga", 0.3333, 0.6667, 0.2318], ["Ga", 0.3333, 0.1667, 0.2318], ["Ga", 0.5, 0.5, 0.2318], ["Ga", 0.6667, 0.8333, 0.2318], ["Ga", 0.5, 0.0, 0.2318], ["Ga", 0.6667, 0.3333, 0.2318], ["Ga", 0.8333, 0.6667, 0.2318], ["Ga", 0.8333, 0.1667, 0.2318], ["N", 0.1667, 0.6667, 0.2461], ["N", 0.3333, 1.0, 0.2461], ["N", 0.1667, 0.1667, 0.2461], ["N", 0.3333, 0.5, 0.2461], ["N", 0.5, 0.8333, 0.2461], ["N", 0.5, 0.3333, 0.2461], ["N", 0.6667, 0.6667, 0.2461], ["N", 0.8333, 1.0, 0.2461], ["N", 0.6667, 0.1667, 0.2461], ["N", 0.8333, 0.5, 0.2461], ["N", 0.0, 0.8333, 0.2461], ["N", 1.0, 0.3333, 0.2461], ["H", 0.3333, 1.0, 0.2689], ["H", 0.1667, 0.1667, 0.2689], ["H", 0.3333, 0.5, 0.2689], ["H", 0.5, 0.8333, 0.2689], ["H", 0.6667, 0.6667, 0.2689], ["H", 0.6667, 0.1667, 0.2689], ["H", 0.8333, 0.5, 0.2689], ["H", 0.0, 0.8333, 0.2689], ["H", 1.0, 0.3333, 0.2689], ["O", 0.0739, 0.7481, 0.9044], ["O", 0.2685, 0.1969, 0.7756], ["O", 0.0003, 0.5006, 0.6672], ["O", 0.1834, 0.6209, 0.8409], ["O", 0.188, 0.3079, 0.6703], ["O", 0.0632, 0.0216, 0.9134], ["O", 0.63, 0.8443, 0.9608], ["O", 0.9526, 0.7582, 0.7247], ["O", 0.5568, 0.796, 0.7121], ["Zr", 0.7165, 0.8335, 0.8781], ["O", 0.354, 0.077, 0.8955], ["Zr", 0.148, 0.2498, 0.8039], ["O", 0.2244, 0.839, 0.7239], ["O", 0.0244, 0.3097, 0.8273], ["O", 0.1824, 0.8407, 0.667], ["Zr", 0.8379, 0.0874, 0.7621], ["Zr", 0.1145, 0.4291, 0.8656], ["O", 0.3125, 0.46, 0.8592], ["Zr", 0.9761, 0.1264, 0.9326], ["O", 0.4794, 0.1048, 0.7752], ["O", 0.9621, 0.9733, 0.9633], ["La", 0.783, 0.326, 0.8233], ["O", 0.0356, 0.3005, 0.7559], ["O", 0.507, 0.9939, 0.6667], ["Zr", 0.638, 0.231, 0.7473], ["Zr", 0.3741, 0.3114, 0.6942], ["O", 0.4117, 0.8635, 0.9124], ["Zr", 0.856, 0.5995, 0.7592], ["O", 0.2154, 0.1575, 0.833], ["La", 0.8497, 0.3565, 0.9247], ["Zr", 0.1548, 0.5115, 0.7641], ["O", 0.8437, 0.9896, 0.7231], ["La", 0.9928, 0.3186, 0.6992], ["O", 0.3581, 0.4517, 0.7224], ["O", 0.8828, 0.9393, 0.8496], ["Zr", 0.9015, 0.6126, 0.874], ["O", 0.743, 0.4787, 0.9023], ["Zr", 0.031, 0.6598, 0.6973], ["Zr", 0.9922, 0.8354, 0.9364], ["O", 0.3565, 0.8036, 0.8002], ["Zr", 0.6566, 0.5629, 0.9294], ["O", 0.0152, 0.7663, 0.843], ["O", 0.2786, 0.4624, 0.7902], ["La", 0.3106, 0.4565, 0.9279], ["O", 0.3933, 0.1739, 0.6633], ["Zr", 0.6056, 0.9693, 0.9348], ["Zr", 0.4673, 0.1925, 0.9322], ["La", 0.7436, 0.7374, 0.7029], ["O", 0.8409, 0.7504, 0.9], ["O", 0.0099, 0.5222, 0.9558], ["Zr", 0.34, 0.9966, 0.6922], ["O", 0.922, 0.7755, 0.7856], ["O", 0.5632, 0.8832, 0.8629], ["O", 0.1976, 0.5644, 0.9031], ["O", 0.4973, 0.0174, 0.7231], ["O", 0.2461, 0.101, 0.7099], ["O", 0.5536, 0.173, 0.8413], ["Zr", 0.6635, 0.996, 0.6948], ["O", 0.0426, 0.28, 0.9007], ["O", 0.1481, 0.5444, 0.7177], ["O", 0.7636, 0.1731, 0.7237], ["O", 0.2205, 0.9212, 0.783], ["Zr", 0.8166, 0.8463, 0.8097], ["Zr", 0.3661, 0.8888, 0.7592], ["O", 0.7096, 0.4047, 0.7746], ["Zr", 0.3721, 0.1277, 0.8105], ["O", 0.8233, 0.6755, 0.9589], ["O", 0.3316, 0.6613, 0.6668], ["O", 0.7116, 0.8735, 0.6652], ["O", 0.4771, 0.3392, 0.8136], ["La", 0.5319, 0.4362, 0.8604], ["O", 0.7103, 0.9069, 0.7845], ["O", 0.1514, 0.8293, 0.9595], ["O", 0.3432, 0.6923, 0.7506], ["La", 0.094, 0.9807, 0.7499], ["O", 0.8938, 0.4997, 0.7244], ["La", 0.4804, 0.4304, 0.7669], ["O", 0.1294, 0.2885, 0.9588], ["O", 0.649, 0.7012, 0.8353], ["O", 0.8177, 0.1532, 0.9563], ["O", 0.7485, 0.1876, 0.7807], ["O", 0.5064, 0.0437, 0.9608], ["Zr", 0.3649, 0.6292, 0.7079], ["O", 0.6543, 0.3486, 0.9559], ["O", 0.312, 0.6475, 0.9591], ["O", 0.6198, 0.1412, 0.9056], ["Zr", 0.1581, 0.759, 0.8163], ["O", 0.0451, 0.595, 0.783], ["O", 0.8173, 0.157, 0.6666], ["Zr", 0.4751, 0.0156, 0.8731], ["O", 0.5724, 0.6393, 0.8986], ["O", 0.5171, 0.3052, 0.7241], ["La", 0.4218, 0.6823, 0.8311], ["O", 0.4729, 0.366, 0.9118], ["O", 0.5101, 0.4845, 0.6688], ["La", 0.1251, 0.9837, 0.8685], ["O", 0.7616, 0.512, 0.8412], ["O", 0.8776, 0.6748, 0.6686], ["O", 0.7788, 0.9864, 0.9091], ["O", 0.9826, 0.0622, 0.7877], ["O", 0.5066, 0.5218, 0.9602], ["O", 0.3271, 0.1685, 0.9604], ["Zr", 0.2197, 0.7162, 0.93], ["O", 0.9315, 0.443, 0.8722], ["O", 0.3007, 0.9509, 0.8411], ["O", 0.6874, 0.6155, 0.748]]}, "definitions": "The barrier for holes is the channel's valence edge less the insulator's, and that for electrons is the insulator's conduction edge less the channel's. By our own rule, the glass's valence edge passes over one filled level for every 20 anions, which in oxides usually puts it 0.2 to 0.7 eV under the highest, and with nitrogen can put it further. Its conduction edge passes over up to as many empty levels that are spread over fewer than ten atoms.", "run_times": ["r²SCAN and HSE06 on the channel's crystal (4 atoms): 11 s on 16 vCPUs (Intel Xeon).", "melt, quench and vibrations of the glass with PET-MAD, 6 runs (97 atoms): 1,274 to 2,112 s each on 4 vCPUs (AMD EPYC, Intel Xeon).", "r²SCAN relaxation of the glass in the DFT code, 6 runs (97 atoms): 145 to 419 s each on 16 vCPUs (AMD EPYC).", "levels of the glass in the DFT code, once with HSE06 and twice with dielectric-dependent PBE0, 6 runs (97 atoms): 240 to 477 s each on 16 vCPUs (AMD EPYC, Intel Xeon).", "melt and quench of the insulator on the channel with PET-MAD, 10 runs (274 atoms): 848 to 3,714 s each on 16 vCPUs (AMD EPYC).", "r²SCAN relaxation of the stack in the DFT code, 10 runs (364 atoms): 398 to 712 s each on 16 vCPUs (Intel Xeon)."]}